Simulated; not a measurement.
{"material": "amorphous B₄₇N₄₁H₁₂ at 2.816 g/cm³", "nominal_atomic_percent": {"B": 47.0, "H": 12.0, "N": 41.0}, "how_its_cells_were_made": "Learned potentials (NEPs) cooled 6 melts of about 109 atoms (starting temperature 4000 K) at 8.8 to 560 K/ps, at the stated density. Of several coolings of each, the amorphous one of lowest energy was annealed by the learned potential PET-MAD. The amorphous ones were 4 from NEP89. VASP, in r²SCAN+rVV10 without spin, then relaxed each glass's atoms at 0 K. Springs hindered gas molecules from forming while it was hot. The density is an input. So fast a quench leaves far more dangling bonds than a real film has, and the composition may really crystallise or unmix.", "cells": 4, "density": {"method": "It's an input.", "g_per_cm3": 2.82}, "pressure": {"method": "The static pressure at that density, in r²SCAN+rVV10 by our DFT code.", "known_error": "It was within 1.5 GPa of VASP's in 19 films. It depends on the quench, and isn't a prediction of a deposited film's stress.", "caution": "Some of these results are doubtful; see the notes after them.", "gpa": 10.3, "notes_on_the_results": {"caution": ["At this density the quenched network is strongly compressed, so the values below aren't those of a film that is free of stress."]}}, "thermal_conductivity": {"method": "Calculated by the harmonic theory of Allen and Feldman, in r²SCAN+rVV10 without spin, by our plane-wave PAW DFT code. That relaxed each cell's atoms again at its volume, to 0.003 eV/Å, and found its force constants by perturbation theory, at 500 eV and the k-point (¼, ¼, ¼). They were interpolated to 4×4×4 wavevectors, with the long-ranged forces of the Born charges. A mode's diffusivity sums its couplings to the others by the heat flux, and we gave that sum's delta function a Gaussian's standard deviation of 2.4 to 2.5 meV, which is four spacings of the lower half of the modes. The modes have Bose–Einstein statistics, and the structure is frozen at every temperature. Anharmonicity, the long free paths of sound waves, any electrons' heat and a film's interfaces are left out.", "known_error": "It failed its check, and can read far too low. For 17 films of silicon nitride, silicon and carbon at room temperature, it gave a median 0.7 of the measured value, and 0.4 to 1.0 for eight in ten. It told them apart no better than one constant does. Hydrogenated silicon came out at a third of the measured value, and a bulk diamond-like carbon at under a tenth. Three carbon films read 0.8 to 1.5 at room temperature, and 0.4 to 0.9 at 100 K.", "numerical_tests": "In tests on ten networks' cells, more k-points moved the value at 300 K by 1% or less, and the Born charges' forces by up to 3%. Twice the atoms raised silicon's by 11%. VASP's force constants, with our own sum, agreed within about 1% in one cell.", "cautions": ["Some of these results are doubtful; see the notes after them."], "at_300_k_w_per_m_k": 1.89, "its_standard_error_over_the_cells": 0.02, "by_cell_at_300_k_w_per_m_k": {"1": 1.93, "2": 1.88, "3": 1.84, "4": 1.89}, "thermal_diffusivity_at_300_k_mm2_per_s": 0.799, "by_temperature_w_per_m_k": {"100 K": 0.445, "150 K": 0.839, "200 K": 1.23, "250 K": 1.59, "300 K": 1.89, "400 K": 2.33, "500 K": 2.63, "600 K": 2.82}, "notes_on_the_results": {"cautions": ["In cell 4, halving or doubling the Gaussian changes the value at 300 K by 11%.", "In every cell, halving or doubling the Gaussian changes the value at 100 K by 30 to 35%."]}}, "minimum_thermal_conductivity": {"method": "Cahill and Pohl's formula, for comparison, with the speeds of sound from Voigt's averages of VASP's r²SCAN+rVV10 elastic constants. For those a learned potential proposed how the ions follow a strain.", "known_error": "For 17 films, the value at 300 K was a median 0.75 of the measured one, and 0.55 to 1.5 for eight in ten. It told them apart no better than one constant does.", "longitudinal_and_transverse_speeds_km_per_s": [13.0, 7.69], "at_300_k_w_per_m_k": 2.0, "at_high_temperature_w_per_m_k": 4.6}, "thermodynamics": {"method": "Our harmonic sums over the same r²SCAN+rVV10 modes of our DFT code, at constant volume.", "known_error": "They weren't checked against measurements. They leave out anharmonicity, expansion, the glass transition and the configurational entropy.", "heat_capacity_j_per_g_k": {"100 K": 0.108, "150 K": 0.264, "200 K": 0.453, "250 K": 0.65, "300 K": 0.838, "400 K": 1.16, "500 K": 1.41, "600 K": 1.58}, "vibrational_entropy_at_300_k_j_per_k_and_mole_of_atoms": 5.15, "zero_point_energy_mev_per_atom": 167.0}, "vibrations": {"method": "Our sums over the same harmonic r²SCAN+rVV10 modes and Allen–Feldman diffusivities of our DFT code, with the cells pooled. A participation ratio is 1 where all atoms share a mode's energy equally.", "known_error": "They weren't checked against measurements. In four cells of various glasses, VASP's wavenumbers agreed within about 5 cm⁻¹ (root mean square). So small a cell describes the lowest band poorly, and overstates a localised mode's participation ratio.", "columns": ["per cent of the modes", "their mean diffusivity in mm²/s", "per cent of the conductivity at 300 K", "their mean participation ratio at Γ", "per cent of the infrared intensity at Γ, by the Born charges of every cell"], "by_wavenumber_per_cm": {"0 to 200": [2.0, 2.413, 15.6, 0.21, 0.5], "200 to 400": [10.3, 1.025, 30.0, 0.4, 1.7], "400 to 600": [17.4, 0.775, 28.8, 0.48, 4.1], "600 to 800": [18.7, 0.627, 17.3, 0.45, 9.0], "800 to 1000": [15.9, 0.392, 5.6, 0.37, 16.0], "1000 to 1200": [16.2, 0.262, 2.1, 0.32, 29.5], "1200 to 1400": [10.8, 0.171, 0.5, 0.19, 18.3], "1400 to 1600": [4.4, 0.14, 0.1, 0.08, 12.3], "1600 to 1800": [0.4, 0.002, 0.0, 0.01, 0.3], "1800 to 2000": [0.1, 0.004, 0.0, 0.01, 0.2], "2000 to 2200": [0.4, 0.003, 0.0, 0.01, 0.7], "2200 to 2400": [0.4, 0.003, 0.0, 0.01, 0.7], "2400 to 2600": [0.6, 0.005, 0.0, 0.01, 1.6], "2600 to 2800": [0.6, 0.003, 0.0, 0.01, 1.2], "2800 to 3000": [0.2, 0.005, 0.0, 0.01, 0.8], "3000 to 3200": [0.3, 0.003, 0.0, 0.01, 1.2], "3200 to 3400": [0.6, 0.0, 0.0, 0.01, 0.9], "3400 to 3600": [0.8, 0.001, 0.0, 0.01, 0.8]}}, "dielectric_response": {"method": "Perturbation theory in r²SCAN+rVV10 by our DFT code, on a shifted 2×2×2 mesh, with the ions' part from the harmonic modes at Γ. One soft mode can dominate that part in a cell, so these are medians over every cell.", "known_error": "These weren't checked against measurements, and defect levels in a quenched cell's gap can inflate them. In 16 cells the electronic constant was a median 7% above that of a method in VASP, and the static one 11%.", "electronic_dielectric_constant": 5.13, "static_dielectric_constant": 8.86, "mean_born_charges_e": {"B": 1.83, "H": -0.07, "N": -2.1}}, "notes_on_the_results": {"remarks": ["2 of the 6 melts ended with crystallites or stacked layers, and are left out."]}, "run_times": ["r²SCAN+rVV10 relaxation, perturbation theory with a field and Allen–Feldman sums in our DFT code, 4 runs (108 to 110 atoms): 354 to 451 s each on 16 vCPUs (AMD EPYC)."]}